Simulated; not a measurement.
{"material": "amorphous Mo₅₄B₄₀W₆", "nominal_atomic_percent": {"B": 40.0, "Mo": 54.0, "W": 6.0}, "how_its_cells_were_made": "The learned potential PET-MAD-S 1.6 cooled 6 melts of about 100 atoms (starting temperature 3600 to 4100 K) at 100 to 110 K/ps, with its pressure corrected to DFT's, to 45% of their starting temperature, and then to 300 K in a few ps. VASP, in r²SCAN at one k-point, without spin, then relaxed each glass's atoms and volume at 0 K. So fast a quench leaves more disorder than a real glass has, and the composition may really crystallise or unmix.", "cell": "Number 3 of 6. One cell's values scatter about the glass's.", "atoms_in_the_cell": {"B": 40, "Mo": 54, "W": 6}, "structure": {"method": "A learned potential's quench, relaxed in r²SCAN by VASP.", "cubic_cell_side_angstrom": 10.604, "positions_angstrom": {"B": [[3.82, 6.36, 3.28], [3.1, 0.9, 0.04], [2.34, 6.07, 2.19], [1.93, 7.08, 0.79], [6.17, 1.15, 7.65], [1.3, 4.59, 2.46], [10.59, 4.32, 3.52], [9.41, 6.05, 7.1], [2.28, 0.53, 9.03], [8.8, 2.62, 10.01], [7.83, 0.95, 3.39], [3.78, 9.84, 4.02], [0.15, 4.12, 9.66], [6.09, 6.43, 0.15], [8.95, 10.18, 2.97], [6.21, 8.35, 5.79], [8.44, 9.94, 9.92], [2.62, 6.0, 6.56], [7.6, 4.08, 5.25], [8.16, 5.36, 6.21], [3.45, 0.97, 4.53], [0.8, 8.08, 8.4], [10.08, 6.72, 4.35], [8.55, 0.35, 6.27], [4.17, 8.51, 9.74], [6.39, 7.83, 1.44], [1.07, 9.55, 2.06], [0.04, 0.17, 2.65], [3.3, 0.8, 7.52], [9.19, 0.97, 9.74], [2.7, 2.53, 0.74], [0.62, 0.25, 0.99], [5.97, 3.92, 5.98], [2.83, 4.69, 8.8], [0.17, 3.31, 8.08], [5.01, 6.84, 9.44], [5.55, 2.67, 9.96], [6.86, 5.14, 9.82], [6.98, 1.85, 2.16], [3.99, 2.43, 3.78]], "Mo": [[9.05, 7.96, 8.66], [8.43, 5.42, 3.49], [0.12, 6.55, 2.22], [8.51, 7.53, 5.75], [2.53, 8.26, 2.93], [8.16, 7.86, 2.93], [5.98, 5.76, 2.4], [6.48, 3.35, 8.23], [0.74, 5.52, 8.04], [0.77, 2.41, 2.17], [4.39, 2.35, 6.18], [1.81, 2.74, 4.45], [7.21, 9.8, 7.54], [6.07, 3.4, 3.64], [9.86, 4.25, 1.04], [1.89, 4.72, 0.25], [4.59, 9.72, 1.18], [2.73, 6.89, 9.1], [0.72, 2.06, 10.04], [4.85, 10.28, 6.04], [10.15, 9.68, 6.69], [4.12, 7.07, 1.01], [5.51, 0.7, 3.6], [2.69, 0.61, 2.39], [8.81, 4.64, 8.82], [7.09, 10.1, 1.68], [4.69, 4.68, 10.29], [0.69, 7.34, 6.22], [9.1, 1.29, 1.34], [4.03, 4.7, 4.92], [7.05, 6.49, 8.02], [2.15, 9.31, 0.1], [0.11, 10.11, 9.27], [6.98, 1.04, 9.83], [10.55, 8.91, 3.95], [1.14, 1.43, 7.18], [1.92, 10.12, 5.23], [2.09, 3.82, 6.82], [4.85, 1.91, 1.19], [8.19, 6.42, 0.59], [8.76, 3.0, 3.45], [7.53, 9.8, 4.7], [7.18, 1.89, 5.73], [9.08, 1.83, 7.78], [4.61, 10.6, 9.12], [1.69, 5.72, 4.38], [7.26, 3.61, 0.76], [2.45, 9.34, 7.63], [4.89, 8.01, 7.61], [3.41, 2.58, 9.0], [9.81, 3.82, 5.99], [9.72, 9.02, 1.04], [5.43, 8.37, 3.49], [0.09, 6.92, 10.24]], "W": [[9.9, 1.01, 4.68], [6.24, 6.13, 5.19], [3.51, 4.1, 2.33], [4.59, 5.2, 7.49], [3.64, 7.72, 5.37], [6.53, 8.6, 9.93]]}}, "density": {"method": "The volume that VASP's r²SCAN gave after the learned potential's quench.", "known_error": "Against 31 measured amorphous metals it was 3% high on average, and its root-mean-square error in a change was 9%.", "g_per_cm3": 9.35}, "resistivity": {"method": "Calculated by the Kubo–Greenwood formula, in r²SCAN without spin, by our plane-wave PAW DFT code, at 500 eV on a shifted 3×3×3 mesh. The formula's delta function is broadened to a half-width of 0.1 eV at 1/e of its height. The conductivity is averaged over the axes. The structure is VASP's relaxed one, with no thermal motion, so the temperature enters only by the Fermi function. Spin–orbit coupling, localisation beyond the cell, and a real sample's impurities, voids and surfaces are left out.", "known_error": "It narrowly missed our bar on 93 measured amorphous metals with under 40% of Mn, Fe and Co. It was about 10% low on average, and the root-mean-square error of the logarithm was 26% (32% among films), against 53% for one constant. By a split made afterwards, the 71 that are based on transition metals give 21% against 28%, with 83% of clearly different pairs in the right order, where our bar is 85%. All ten that measure over 300 µΩ cm came out at 0.4 to 0.7 of that. Only one of the 93 held nitrogen, and none was a boride or phosphide of an early transition metal.", "at_300_k_microohm_cm": 157.0, "at_other_broadenings_microohm_cm": {"0.05 eV": 170.0, "0.2 eV": 154.0, "0.4 eV": 143.0}, "notes_on_the_results": {"cautions": ["Among the checked alloys that were calculated at 100 to 200 µΩ cm, one constant did as well as this method (22%), so a small difference from another such alloy may not be real."]}}, "density_of_states": {"method": "Our sums over the same levels, in r²SCAN without spin, by our plane-wave PAW DFT code, each broadened by exp(−x²/s²) with s = 0.15 eV, and counting both spins.", "known_error": "It wasn't checked against measurements. A measured Sommerfeld coefficient is larger than the bare one, by the electrons' coupling to vibrations and spins.", "at_the_fermi_level_per_ev_and_atom": 0.47}, "run_times": ["r²SCAN ground state and Kubo–Greenwood sums in our DFT code (100 atoms): 126 s on 16 vCPUs (AMD EPYC)."]}